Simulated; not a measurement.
{"series": "A free film of a compound in the phase polar orthorhombic (Pca2₁) with (001) faces, 6 layers of cations thick, in a 1×2 cell, at its crystal's own lattice, with 2 × (OH⁻ added on the polarisation's positive face and H⁺ added on its negative one) in the cell, doped with 1 × (2 In for the host's cation and 1 O vacancy) in the cell", "what_changes": "the compound", "about": "These values are gathered from the members' own records, and the series may have further members that aren't given here. A pair of members is compared in the methods that have both. The methods disagree on it if two put it in opposite orders, each by more than any stated margin, and it's otherwise too close to tell if one is within that margin. Signs are counted likewise. A percentage is null where the mean size is within the margin. Agreement between methods doesn't show that they're right.", "quantities": [{"quantity": "the segregation energy from the middle to the top layer, in eV for each atom of the first-named dopant", "methods_and_checks": ["Single points, in VASP unless another code is named, on r²SCAN+rVV10 structures that the learned potential PET-MAD searched, at 0 K with static nuclei. One-shot HSE06 is HSE06's energy and levels on r²SCAN+rVV10's orbitals, without self-consistency. Each member is in the lowest form that was found to keep its phase and its dopants' depth, and their sites in those needn't be alike. r²SCAN+rVV10's segregation energies, against 4 estimated from annealed surfaces (Y in ZrO2 and Al2O3, Ca in MgO and Mg in Al2O3): 143% off on average (our mark is 50%), and 3 are too large in size; 4 of 4 have the right sign. This missed our marks. Their trends across dopants, and the solution energies, are unchecked. A search with twice the effort, from another seed, found a lower form, by over 0.05 eV a cell, in 3 of 35 of the dopants' depths that keep their phase. The largest gain was 1.05 eV a cell, or 70% of their mean solution energy."], "members": [{"member": "HfO2", "note": "Its record lists doubts. With the dopants in the middle, the bonds of a face's layer change by 0.49 Å, though the film passes our mark, so the values that count from it include that rearrangement. Its top is the polarisation's negative face.", "r²SCAN+rVV10": -0.441, "r²SCAN": -0.34, "PBEsol": -0.372, "LDA": -0.55, "one-shot HSE06": -0.309}, {"member": "ZrO2", "note": "Its record lists doubts. With the dopants in the middle, the bonds of a face's layer change by 0.49 Å, though the film passes our mark, so the values that count from it include that rearrangement. Its top is the polarisation's negative face.", "r²SCAN+rVV10": -0.394, "r²SCAN": -0.31, "PBEsol": -0.354, "LDA": -0.525, "one-shot HSE06": -0.308}, {"member": "Hf0.5Zr0.5O2", "note": "Its record lists doubts. With the dopants in the middle, the bonds of a face's layer change by 0.48 Å, though the film passes our mark, so the values that count from it include that rearrangement. Its top is the polarisation's negative face.", "r²SCAN+rVV10": -0.488, "r²SCAN": -0.39, "PBEsol": -0.431, "LDA": -0.61, "one-shot HSE06": -0.37}], "agreement": {"margin": 0.03, "all methods": {"on_each_member's_sign": {"agree": 3, "disagree": 0}, "on_each_pair's_order": {"agree": 2, "disagree": 0, "too_close_to_tell": 1}}, "r²SCAN against r²SCAN+rVV10": {"on_each_member's_sign": {"agree": 3, "disagree": 0}, "on_each_pair's_order": {"agree": 2, "disagree": 0, "too_close_to_tell": 1}, "mean_difference": 0.0943, "mean_absolute_difference_as_percent_of_the_mean_size": 21.4, "mean_absolute_difference_in_changes_between_members_as_percent_of_their_mean_size": 18.1}, "PBEsol against r²SCAN+rVV10": {"on_each_member's_sign": {"agree": 3, "disagree": 0}, "on_each_pair's_order": {"agree": 2, "disagree": 0, "too_close_to_tell": 1}, "mean_difference": 0.0553, "mean_absolute_difference_as_percent_of_the_mean_size": 12.5, "mean_absolute_difference_in_changes_between_members_as_percent_of_their_mean_size": 30.9}, "LDA against r²SCAN+rVV10": {"on_each_member's_sign": {"agree": 3, "disagree": 0}, "on_each_pair's_order": {"agree": 2, "disagree": 0, "too_close_to_tell": 1}, "mean_difference": -0.121, "mean_absolute_difference_as_percent_of_the_mean_size": 27.4, "mean_absolute_difference_in_changes_between_members_as_percent_of_their_mean_size": 23.4}, "one-shot HSE06 against r²SCAN+rVV10": {"on_each_member's_sign": {"agree": 3, "disagree": 0}, "on_each_pair's_order": {"agree": 2, "disagree": 0, "too_close_to_tell": 1}, "mean_difference": 0.112, "mean_absolute_difference_as_percent_of_the_mean_size": 25.4, "mean_absolute_difference_in_changes_between_members_as_percent_of_their_mean_size": 48.9}}}, {"quantity": "the segregation energy from the middle to the bottom layer, in eV for each atom of the first-named dopant", "methods_and_checks": ["Single points, in VASP unless another code is named, on r²SCAN+rVV10 structures that the learned potential PET-MAD searched, at 0 K with static nuclei. One-shot HSE06 is HSE06's energy and levels on r²SCAN+rVV10's orbitals, without self-consistency. Each member is in the lowest form that was found to keep its phase and its dopants' depth, and their sites in those needn't be alike. r²SCAN+rVV10's segregation energies, against 4 estimated from annealed surfaces (Y in ZrO2 and Al2O3, Ca in MgO and Mg in Al2O3): 143% off on average (our mark is 50%), and 3 are too large in size; 4 of 4 have the right sign. This missed our marks. Their trends across dopants, and the solution energies, are unchecked. A search with twice the effort, from another seed, found a lower form, by over 0.05 eV a cell, in 3 of 35 of the dopants' depths that keep their phase. The largest gain was 1.05 eV a cell, or 70% of their mean solution energy."], "members": [{"member": "HfO2", "note": "Its record lists doubts. With the dopants in the middle, the bonds of a face's layer change by 0.49 Å, though the film passes our mark, so the values that count from it include that rearrangement. Its top is the polarisation's negative face.", "r²SCAN+rVV10": -0.184, "r²SCAN": -0.145, "PBEsol": -0.176, "LDA": -0.207, "one-shot HSE06": -0.116}, {"member": "ZrO2", "note": "Its record lists doubts. With the dopants in the middle, the bonds of a face's layer change by 0.49 Å, though the film passes our mark, so the values that count from it include that rearrangement. Its top is the polarisation's negative face.", "r²SCAN+rVV10": -0.163, "r²SCAN": -0.135, "PBEsol": -0.155, "LDA": -0.191, "one-shot HSE06": -0.117}, {"member": "Hf0.5Zr0.5O2", "note": "Its record lists doubts. With the dopants in the middle, the bonds of a face's layer change by 0.48 Å, though the film passes our mark, so the values that count from it include that rearrangement. Its top is the polarisation's negative face.", "r²SCAN+rVV10": -0.236, "r²SCAN": -0.196, "PBEsol": -0.225, "LDA": -0.265, "one-shot HSE06": -0.165}], "agreement": {"margin": 0.03, "all methods": {"on_each_member's_sign": {"agree": 3, "disagree": 0}, "on_each_pair's_order": {"agree": 2, "disagree": 0, "too_close_to_tell": 1}}, "r²SCAN against r²SCAN+rVV10": {"on_each_member's_sign": {"agree": 3, "disagree": 0}, "on_each_pair's_order": {"agree": 2, "disagree": 0, "too_close_to_tell": 1}, "mean_difference": 0.0357, "mean_absolute_difference_as_percent_of_the_mean_size": 18.4, "mean_absolute_difference_in_changes_between_members_as_percent_of_their_mean_size": 16.4}, "PBEsol against r²SCAN+rVV10": {"on_each_member's_sign": {"agree": 3, "disagree": 0}, "on_each_pair's_order": {"agree": 2, "disagree": 0, "too_close_to_tell": 1}, "mean_difference": 0.009, "mean_absolute_difference_as_percent_of_the_mean_size": 4.6, "mean_absolute_difference_in_changes_between_members_as_percent_of_their_mean_size": 4.1}, "LDA against r²SCAN+rVV10": {"on_each_member's_sign": {"agree": 3, "disagree": 0}, "on_each_pair's_order": {"agree": 2, "disagree": 0, "too_close_to_tell": 1}, "mean_difference": -0.0267, "mean_absolute_difference_as_percent_of_the_mean_size": 13.7, "mean_absolute_difference_in_changes_between_members_as_percent_of_their_mean_size": 8.2}, "one-shot HSE06 against r²SCAN+rVV10": {"on_each_member's_sign": {"agree": 3, "disagree": 0}, "on_each_pair's_order": {"agree": 2, "disagree": 0, "too_close_to_tell": 1}, "mean_difference": 0.0617, "mean_absolute_difference_as_percent_of_the_mean_size": 31.7, "mean_absolute_difference_in_changes_between_members_as_percent_of_their_mean_size": 34.2}}}, {"quantity": "the solution energy in the middle, against the dopants' and the host's own compounds, in eV for each atom of the first-named dopant", "methods_and_checks": ["Single points, in VASP unless another code is named, on r²SCAN+rVV10 structures that the learned potential PET-MAD searched, at 0 K with static nuclei. One-shot HSE06 is HSE06's energy and levels on r²SCAN+rVV10's orbitals, without self-consistency. Each member is in the lowest form that was found to keep its phase and its dopants' depth, and their sites in those needn't be alike. r²SCAN+rVV10's segregation energies, against 4 estimated from annealed surfaces (Y in ZrO2 and Al2O3, Ca in MgO and Mg in Al2O3): 143% off on average (our mark is 50%), and 3 are too large in size; 4 of 4 have the right sign. This missed our marks. Their trends across dopants, and the solution energies, are unchecked. A search with twice the effort, from another seed, found a lower form, by over 0.05 eV a cell, in 3 of 35 of the dopants' depths that keep their phase. The largest gain was 1.05 eV a cell, or 70% of their mean solution energy."], "members": [{"member": "HfO2", "note": "Its record lists doubts. With the dopants in the middle, the bonds of a face's layer change by 0.49 Å, though the film passes our mark, so the values that count from it include that rearrangement. Its top is the polarisation's negative face.", "r²SCAN+rVV10": 0.166, "r²SCAN": 0.115, "PBEsol": 0.123, "LDA": 0.176, "one-shot HSE06": 0.075}, {"member": "ZrO2", "note": "Its record lists doubts. With the dopants in the middle, the bonds of a face's layer change by 0.49 Å, though the film passes our mark, so the values that count from it include that rearrangement. Its top is the polarisation's negative face.", "r²SCAN+rVV10": 0.26, "r²SCAN": 0.211, "PBEsol": 0.202, "LDA": 0.265, "one-shot HSE06": 0.162}, {"member": "Hf0.5Zr0.5O2", "note": "Its record lists doubts. With the dopants in the middle, the bonds of a face's layer change by 0.48 Å, though the film passes our mark, so the values that count from it include that rearrangement. Its top is the polarisation's negative face.", "r²SCAN+rVV10": 0.252, "r²SCAN": 0.203, "PBEsol": 0.204, "LDA": 0.262, "one-shot HSE06": 0.158}], "agreement": {"margin": 0.03, "all methods": {"on_each_member's_sign": {"agree": 3, "disagree": 0}, "on_each_pair's_order": {"agree": 2, "disagree": 0, "too_close_to_tell": 1}}, "r²SCAN against r²SCAN+rVV10": {"on_each_member's_sign": {"agree": 3, "disagree": 0}, "on_each_pair's_order": {"agree": 2, "disagree": 0, "too_close_to_tell": 1}, "mean_difference": -0.0497, "mean_absolute_difference_as_percent_of_the_mean_size": 22.0, "mean_absolute_difference_in_changes_between_members_as_percent_of_their_mean_size": 2.1}, "PBEsol against r²SCAN+rVV10": {"on_each_member's_sign": {"agree": 3, "disagree": 0}, "on_each_pair's_order": {"agree": 2, "disagree": 0, "too_close_to_tell": 1}, "mean_difference": -0.0497, "mean_absolute_difference_as_percent_of_the_mean_size": 22.0, "mean_absolute_difference_in_changes_between_members_as_percent_of_their_mean_size": 16.0}, "LDA against r²SCAN+rVV10": {"on_each_member's_sign": {"agree": 3, "disagree": 0}, "on_each_pair's_order": {"agree": 2, "disagree": 0, "too_close_to_tell": 1}, "mean_difference": 0.00833, "mean_absolute_difference_as_percent_of_the_mean_size": 3.7, "mean_absolute_difference_in_changes_between_members_as_percent_of_their_mean_size": 5.3}, "one-shot HSE06 against r²SCAN+rVV10": {"on_each_member's_sign": {"agree": 3, "disagree": 0}, "on_each_pair's_order": {"agree": 2, "disagree": 0, "too_close_to_tell": 1}, "mean_difference": -0.0943, "mean_absolute_difference_as_percent_of_the_mean_size": 41.7, "mean_absolute_difference_in_changes_between_members_as_percent_of_their_mean_size": 7.4}}}, {"quantity": "the solution energy in the top layer, against the dopants' and the host's own compounds, in eV for each atom of the first-named dopant", "methods_and_checks": ["Single points, in VASP unless another code is named, on r²SCAN+rVV10 structures that the learned potential PET-MAD searched, at 0 K with static nuclei. One-shot HSE06 is HSE06's energy and levels on r²SCAN+rVV10's orbitals, without self-consistency. Each member is in the lowest form that was found to keep its phase and its dopants' depth, and their sites in those needn't be alike. r²SCAN+rVV10's segregation energies, against 4 estimated from annealed surfaces (Y in ZrO2 and Al2O3, Ca in MgO and Mg in Al2O3): 143% off on average (our mark is 50%), and 3 are too large in size; 4 of 4 have the right sign. This missed our marks. Their trends across dopants, and the solution energies, are unchecked. A search with twice the effort, from another seed, found a lower form, by over 0.05 eV a cell, in 3 of 35 of the dopants' depths that keep their phase. The largest gain was 1.05 eV a cell, or 70% of their mean solution energy."], "members": [{"member": "HfO2", "note": "Its record lists doubts. With the dopants in the middle, the bonds of a face's layer change by 0.49 Å, though the film passes our mark, so the values that count from it include that rearrangement. Its top is the polarisation's negative face.", "r²SCAN+rVV10": -0.275, "r²SCAN": -0.226, "PBEsol": -0.249, "LDA": -0.374, "one-shot HSE06": -0.233}, {"member": "ZrO2", "note": "Its record lists doubts. With the dopants in the middle, the bonds of a face's layer change by 0.49 Å, though the film passes our mark, so the values that count from it include that rearrangement. Its top is the polarisation's negative face.", "r²SCAN+rVV10": -0.134, "r²SCAN": -0.1, "PBEsol": -0.152, "LDA": -0.26, "one-shot HSE06": -0.147}, {"member": "Hf0.5Zr0.5O2", "note": "Its record lists doubts. With the dopants in the middle, the bonds of a face's layer change by 0.48 Å, though the film passes our mark, so the values that count from it include that rearrangement. Its top is the polarisation's negative face.", "r²SCAN+rVV10": -0.236, "r²SCAN": -0.187, "PBEsol": -0.228, "LDA": -0.348, "one-shot HSE06": -0.213}], "agreement": {"margin": 0.03, "all methods": {"on_each_member's_sign": {"agree": 3, "disagree": 0}, "on_each_pair's_order": {"agree": 2, "disagree": 0, "too_close_to_tell": 1}}, "r²SCAN against r²SCAN+rVV10": {"on_each_member's_sign": {"agree": 3, "disagree": 0}, "on_each_pair's_order": {"agree": 3, "disagree": 0}, "mean_difference": 0.044, "mean_absolute_difference_as_percent_of_the_mean_size": 20.5, "mean_absolute_difference_in_changes_between_members_as_percent_of_their_mean_size": 10.6}, "PBEsol against r²SCAN+rVV10": {"on_each_member's_sign": {"agree": 3, "disagree": 0}, "on_each_pair's_order": {"agree": 2, "disagree": 0, "too_close_to_tell": 1}, "mean_difference": 0.00533, "mean_absolute_difference_as_percent_of_the_mean_size": 8.1, "mean_absolute_difference_in_changes_between_members_as_percent_of_their_mean_size": 31.2}, "LDA against r²SCAN+rVV10": {"on_each_member's_sign": {"agree": 3, "disagree": 0}, "on_each_pair's_order": {"agree": 2, "disagree": 0, "too_close_to_tell": 1}, "mean_difference": -0.112, "mean_absolute_difference_as_percent_of_the_mean_size": 52.2, "mean_absolute_difference_in_changes_between_members_as_percent_of_their_mean_size": 19.1}, "one-shot HSE06 against r²SCAN+rVV10": {"on_each_member's_sign": {"agree": 3, "disagree": 0}, "on_each_pair's_order": {"agree": 2, "disagree": 0, "too_close_to_tell": 1}, "mean_difference": 0.0173, "mean_absolute_difference_as_percent_of_the_mean_size": 12.1, "mean_absolute_difference_in_changes_between_members_as_percent_of_their_mean_size": 39.0}}}, {"quantity": "the change in the top's vacuum level over the bottom's, with the dopants in the top layer, in eV", "methods_and_checks": ["Single points, in VASP unless another code is named, on r²SCAN+rVV10 structures that the learned potential PET-MAD searched, at 0 K with static nuclei. One-shot HSE06 is HSE06's energy and levels on r²SCAN+rVV10's orbitals, without self-consistency. Each member is in the lowest form that was found to keep its phase and its dopants' depth, and their sites in those needn't be alike. It hasn't been checked against measurements. A search with twice the effort, from another seed, found a lower form, by over 0.05 eV a cell, in 3 of 35 of the dopants' depths that keep their phase. The largest gain was 1.05 eV a cell, or 70% of their mean solution energy. With hydrogen on the faces, the levels depend on which of several nearly tied arrangements is lowest. In 33 of our first 94 watered films with several forms, those within 0.1 eV of each other differed by over 0.5 eV in the vacuum's step, and by up to 1.9 eV, or 30% of an ionisation energy. A doped film often has several nearly tied forms, and which is lowest can change the vacuum's step by 1 eV, or as much as its whole size."], "members": [{"member": "HfO2", "note": "Its record lists doubts. With the dopants in the middle, the bonds of a face's layer change by 0.49 Å, though the film passes our mark, so the values that count from it include that rearrangement. Its top is the polarisation's negative face.", "r²SCAN+rVV10": 0.08, "r²SCAN": 0.07, "PBEsol": 0.11, "LDA": 0.13}, {"member": "ZrO2", "note": "Its record lists doubts. With the dopants in the middle, the bonds of a face's layer change by 0.49 Å, though the film passes our mark, so the values that count from it include that rearrangement. Its top is the polarisation's negative face.", "r²SCAN+rVV10": 0.09, "r²SCAN": 0.09, "PBEsol": 0.12, "LDA": 0.14}, {"member": "Hf0.5Zr0.5O2", "note": "Its record lists doubts. With the dopants in the middle, the bonds of a face's layer change by 0.48 Å, though the film passes our mark, so the values that count from it include that rearrangement. Its top is the polarisation's negative face.", "r²SCAN+rVV10": 0.04, "r²SCAN": 0.04, "PBEsol": 0.07, "LDA": 0.08}], "agreement": {"margin": 0.05, "all methods": {"on_each_member's_sign": {"agree": 2, "disagree": 0, "too_close_to_tell": 1}, "on_each_pair's_order": {"agree": 0, "disagree": 0, "too_close_to_tell": 3}}, "r²SCAN against r²SCAN+rVV10": {"on_each_member's_sign": {"agree": 2, "disagree": 0, "too_close_to_tell": 1}, "on_each_pair's_order": {"agree": 0, "disagree": 0, "too_close_to_tell": 3}, "mean_difference": -0.00333, "mean_absolute_difference_as_percent_of_the_mean_size": 4.8, "mean_absolute_difference_in_changes_between_members_as_percent_of_their_mean_size": null}, "PBEsol against r²SCAN+rVV10": {"on_each_member's_sign": {"agree": 2, "disagree": 0, "too_close_to_tell": 1}, "on_each_pair's_order": {"agree": 0, "disagree": 0, "too_close_to_tell": 3}, "mean_difference": 0.03, "mean_absolute_difference_as_percent_of_the_mean_size": 42.9, "mean_absolute_difference_in_changes_between_members_as_percent_of_their_mean_size": null}, "LDA against r²SCAN+rVV10": {"on_each_member's_sign": {"agree": 2, "disagree": 0, "too_close_to_tell": 1}, "on_each_pair's_order": {"agree": 0, "disagree": 0, "too_close_to_tell": 3}, "mean_difference": 0.0467, "mean_absolute_difference_as_percent_of_the_mean_size": 66.7, "mean_absolute_difference_in_changes_between_members_as_percent_of_their_mean_size": null}}}]}